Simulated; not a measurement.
{"formula": "Pd5InBi", "space_group": "P4/mmm", "property": "plasma frequency and Fermi velocity", "method": {"name": "r²SCAN", "program": "The DFT code and BoltzTraP2 26.3.1", "known_error": "In our tests on 28 metals, its plasma frequencies missed the measured ones by 13% in the median and were mostly too high, most of all in the magnets Fe and FeSn, at 1.7 and 2.6 times the measured."}, "notes": ["BoltzTraP2 interpolated the bands from 999 irreducible k-points. The sums over the Fermi surface are at 300 K, without spin–orbit coupling. The plasma frequency is Drude's, unscreened. All electrons are taken to have one mean free path λ, which isn't calculated. Correlations that make electrons heavier are left out."], "structure": {"cell": {"a": 4.044, "c": 7.67}, "sites": [["Pd", "1a", 0, 0, 0], ["Pd", "4i", 0, 0.5, 0.2549], ["In", "1c", 0.5, 0.5, 0], ["Bi", "1b", 0, 0, 0.5]], "relaxed_in": "r²SCAN", "starting_structure": "a calculated one from the Alexandria database"}, "values": {"plasma_frequency_eV": 3.76, "rms_fermi_velocity_1e5_m_per_s": 7.03, "resistivity_times_mean_free_path_1e-16_ohm_m2": 26.9, "lowest_plasma_frequency_eV": 3.34, "highest_plasma_frequency_eV": 4.47, "resistivity_times_mean_free_path_along_best_axis_1e-16_ohm_m2": 19.8, "resistivity_times_mean_free_path_along_worst_axis_1e-16_ohm_m2": 32.8}, "ground_state": {"method": "r²SCAN", "program": "dft", "energy_above_hull_meV_per_atom": 14, "magnetic_order": "none"}, "notes_on_the_results": {"notes": ["The plasma frequency is 3.34 eV in the ab plane and 4.47 along c, with a root mean square of 3.76. On their own k-mesh, these sums have 0.20 states per eV and atom at the Fermi level.", "The resistivity times λ is 32.8 × 10⁻¹⁶ Ω m² in the ab plane and 19.8 along c, with a harmonic mean of 26.9."]}, "run_times": {"this_property": ["r²SCAN single point with band energies, 2 runs (7 atoms, 384 k-points): 17 s (bands at 160 k-points) and 19 s (bands at 72 k-points) on 4 vCPUs (AMD EPYC).", "r²SCAN single point with band energies, 5 runs (7 atoms, 384 k-points): from 9 s (bands at 400 k-points) to 22 s (bands at 999 k-points) on 16 vCPUs (AMD EPYC), summing to 74 s.", "BoltzTraP2, band interpolation and Boltzmann transport, 4 runs (7 atoms): from 10 s (7 bands, 72 irreducible k-points) to 27 s (7 bands, 999 irreducible k-points) on 4 vCPUs (Intel Xeon), summing to 66 s.", "Together these used 27 vCPU-minutes."]}}